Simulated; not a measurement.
{"formula": "CoRh3", "space_group": "P-6m2", "property": "relaxed structure and formation energy", "method": {"name": "r²SCAN", "program": "dft", "known_error": "On magnetic metals in our tests, it missed measured formation enthalpies by 0.08 eV per atom and volumes by 2% on average. Its competing phases and elements may have used any of our builds. Put on one zero, their energies agreed within 0.13 meV per atom in nine of ten, but about one magnetic run in fifty ended in another state."}, "notes": ["A learned potential took the relaxation's first steps, and DFT finished it. No distortion of lower symmetry was looked for, except any that an order of spins or orbitals brings, so the crystal may be unstable against one.", "The hull is built from a list of measured and predicted phases of these elements, in the same method. Most of those were relaxed by a learned potential and then loosely by DFT, which in a few left the potential's cell as it was.", "In our tests the cohesive energies of 22 transition metals missed by 0.4 eV per atom on average, and a compound carries its elements' errors in proportion.", "The states at the Fermi level are averaged over about 0.1 eV.", "A label such as Rh1 counts that element's sites, in the structure's order.", "The formation energy is relative to ferromagnetic fcc Co (lower in r²SCAN than its usual form) and fcc Rh.", "r²SCAN puts the magnetic metals Cr, Fe and Co too low in energy beside many of their compounds, so one that has been made can seem unstable, most of all where that element is among its competing phases. In our tests, the formation energies of CoSb, Co₂P, Zr₂Co, HfCo₂, FeGe, FeSi and Cr₃Si lay about 0.1 to 0.2 eV per atom above measured ones, but those of Pt's alloys with Cr or Fe (CrPt₃, FePt, FePt₃ and Fe₃Pt) lay about as far below.", "r²SCAN can give a metal moments that are too large, or that the real one lacks, and can choose the wrong order."], "values": {"formation_energy_eV_per_atom": 0.029, "energy_above_hull_meV_per_atom": 42, "cohesive_energy_eV_per_atom": 5.23, "band_gap_eV": 0.0, "states_at_fermi_level_per_eV_per_atom": 1.11, "unenhanced_sommerfeld_coefficient_mJ_per_K2_per_mol_of_atoms": 2.63, "density_g_per_cm3": 11.56, "volume_Å3_per_atom": 13.2, "magnetic_order": "antiferromagnetic", "kind_of_order_is_decided_in_this_method": true, "net_moment_μB_per_formula_unit": 0.0, "dimensions_of_bonding": 3, "is_polar": false, "nearest_neighbours_Å": {"Co–Rh": 2.56, "Rh–Rh": 2.67}, "neighbours": {"Co": "6 Rh at 2.56 Å and 6 Co at 2.67 Å [anticuboctahedron]", "Rh1": "12 Rh (6 at 2.67 and 6 at 2.71 Å) [anticuboctahedron]", "Rh2": "3 Co at 2.56 Å and 9 Rh (6 at 2.67 and 3 at 2.71 Å) [anticuboctahedron]"}, "lowest_mixture_of_other_formulas": [{"formula": "Rh", "share_of_atoms": 0.536}, {"formula": "Co7Rh6", "space_group": "R-3m", "share_of_atoms": 0.464, "formation_energy_eV_per_atom": -0.029, "structure_is_from": "our own calculations"}], "energy_above_that_mixture_meV_per_atom": 42}, "structure": {"cell": {"a": 2.673, "c": 8.534}, "sites": [["Co", "1a", 0, 0, 0], ["Rh", "1b", 0, 0, 0.5], ["Rh", "2h", "1/3", "2/3", 0.2391]], "relaxed_in": "r²SCAN", "before_relaxation": {"source": "a calculated one from the Alexandria database", "space_group": "P-6m2", "cell": {"a": 2.694, "c": 8.622}, "sites": [["Co", "1a", 0, 0, 0], ["Rh", "1b", 0, 0, 0.5], ["Rh", "2h", "1/3", "2/3", 0.238]]}}, "notes_on_the_results": {"notes": ["Another structure of this formula, one built by analogy with a form of FeRh₃, in space group P6_3/mmc, lies 26 meV per atom below the crystal. That structure has a formation energy of 0.003 eV per atom and 13.2 Å³ per atom, and is listed with 8 atoms in its primitive cell. On its own mesh of k-points, that structure's gap is zero in r²SCAN."]}, "run_times": {"relaxation_and_ground_state": ["The learned potential PET-OMat, first guess at the structure, which DFT may not use (4 atoms): 10 s on 4 vCPUs (AMD EPYC).", "r²SCAN single point, 11 runs: from 7 s (4 atoms, 676 k-points, light settings) to 71 s (8 atoms, 972 k-points, spin-polarised) on 4 vCPUs (Intel Xeon), summing to 5.7 min.", "r²SCAN single point, 3 runs (spin-polarised): from 19 s (8 atoms, 810 k-points) to 49 s (16 atoms, 192 k-points, light settings) on 16 vCPUs (Intel Xeon), summing to 1.8 min.", "r²SCAN relaxation (4 atoms, 980 k-points, spin-polarised, 6 steps): 39 s on 4 vCPUs (Intel Xeon).", "r²SCAN relaxation, 4 runs (spin-polarised): from 21 s (8 atoms, 360 k-points, 6 steps) to 47 s (8 atoms, 972 k-points, 4 steps) on 16 vCPUs, summing to 2.5 min.", "r²SCAN single point with band energies (8 atoms, 972 k-points, bands at 183 k-points, spin-polarised): 33 s on 16 vCPUs (Intel Xeon).", "Together these used 1.7 vCPU-hours."]}}